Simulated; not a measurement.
{"formula": "Cu2InGaTe4", "space_group": "I-42m", "property": "barrier to an ion's migration", "of": {"ion": "Cu", "charge": 1, "mechanism": "vacancy", "path": "the easiest"}, "method": {"name": "HSE06 in a supercell, on paths from nudged elastic bands in the learned potential PET-MAD", "program": "The DFT code, with UPET 0.3.1 and ASE 3.30 for the paths", "known_error": "In our tests on 21 barriers of charged defects in insulators, nearly all of them vacancies, HSE06 missed the measured one by 0.16 eV on average and was too low in 17, where r²SCAN missed by 0.13 eV."}, "notes": ["The barrier is the least energy, above the lowest form of one isolated vacancy, at which the hops that were found join into an endless path. The energy to make the vacancy, its binding to other defects, and zero-point motion are left out.", "The supercell has 64 atoms and repeats every 12.2 Å, with the crystal's lattice held. The vacancy is made by removing Cu⁺, against a uniform background charge, so no polaron goes with it. The lattice is r²SCAN+rVV10's, and HSE06's own could give another barrier. Nothing is added to HSE06 for the dispersion forces that the ground state's method has. The potential has no notion of charge, so its own energies may be those of another charge.", "The potential's own figures and the size corrections come from structures that the learned potential PET-MAD relaxed and DFT didn't. The potential was trained on r²SCAN, and has no notion of charge.", "Each energy has its own size correction, for the strain between the defect and its periodic copies, which the potential finds in a cell of 320 atoms. By a sum over point charges, the charge's interaction with its copies makes the barrier too low by about 0.8 eV divided by the static permittivity, which wasn't calculated.", "HSE06 samples the supercell's whole zone with a mesh of 4 k-points.", "The search follows a limited number of forms and hops, and can miss a lower path.", "Fixed settings of the search for hops, unless a run says otherwise: BFGS relaxes the defect's forms to 0.015 eV/Å or for 150 steps, whichever comes first. Each hop is first relaxed halfway along, in up to 5 of the roomiest ways past the atoms in between. Only hops that may bear on a barrier, and a few more, get a band, by one of those ways. Another way gets one only if its middle lies below that band's top, so a lower way can be missed. A band starts with 5 to 9 images between its ends, and has springs of 1 eV/Å² and the improved tangent. FIRE moves it to 0.3 eV/Å or for 25 steps, and then, with its top image climbing and looser limits for the others, to 0.04 eV/Å or for 80 steps. A band that passes a resting place is split there. A top image that hasn't settled is then moved on its own, by BFGS. A hop is given up if its ends relax to other places, if over 0.12 eV/Å is left on its top image, or if an atom jumps over 2.2 Å between images. In a larger cell BFGS relaxes each form and saddle to 0.01 eV/Å or for 110 steps, with a saddle kept from moving along its unstable mode, or along its band if none is found. It counts as lost there if its fastest atom's distance to one of its 4 nearest neighbours changes by over 0.3 Å. Any band still running 120 minutes into the search is stopped, and so is any relaxation at 180 minutes.", "Fixed settings of the denser bands in PET-MAD: up to 12 hops that still have no saddle, and may decide the easiest path or the barrier that was asked for, get such bands from two starts, and keep the lower. Those have 7 to 35 images between their ends, whatever number the run has set, and springs of 5 eV/Å². FIRE moves them whole for up to 250 steps, and only then do their top images climb, by BFGS. They are given up 220 minutes into the search, and in this potential the search's other two limits on time are 180 minutes longer than usual.", "Fixed settings of DFT's correction of a hop: it takes up to 10 quasi-Newton steps, which start from the potential's force constants and move no atom over 0.2 Å. They end once the next is predicted to change the energy by under 0.02 eV, or 0.06 after the last that is allowed, and that change is added. A saddle whose first forces reach 0.15 eV/Å (rms) is also tested by a step off it, if any step is left. HSE06 takes its own such steps after the semilocal functional's, from that one's geometry and force constants wherever it has settled the cell.", "The values leave out spin–orbit coupling.", "The remaining notes are on the crystal's structure and ground state.", "The ground state's two gaps alone don't show whether spin–orbit coupling has inverted the bands.", "r²SCAN+rVV10 puts Cu's and Ag's filled d levels too high, so such a compound's gap is typically 0.6 to 1.1 eV too narrow, and can close.", "With spin–orbit coupling a gap in r²SCAN+rVV10 is usually too narrow, unless the bands are inverted, so it needn't be nearer the real one than the gap without."], "caution": "Some of these results are doubtful; see the notes after them.", "values": {"barrier_eV": 1.04, "path_crosses_the_crystal": "along c", "hops_calculated_in_DFT": [{"between": "two Cu sites", "length_Å": 6.07, "direction": "along c", "saddle_above_the_lowest_form_eV": 1.04}, {"between": "two Cu sites", "length_Å": 4.32, "direction": "along ⟨110⟩", "saddle_above_the_lowest_form_eV": 1.15}], "neighbours_of_the_moving_ion": {"at_the_limiting_saddle": "3 Te at 2.50 to 2.89 Å and 1 In at 2.84 Å", "nearest_other_atom_there": "Ga at 2.85 Å", "nearest_Te_there_had_they_not_moved": "2.28 to 3.68 Å", "nearest_Te_when_it_is_on_its_lattice_site": "4 at 2.56 Å"}, "size_correction_in_the_barrier_eV": -0.03, "by_the_learned_potential_alone": {"barrier_eV": 1.1, "energies_along_the_limiting_hop_without_size_correction_eV": [0.0, 0.29, 0.83, 1.12, 1.06, 1.06, 1.02, 1.13, 0.24, 0.11, 0.0], "limiting_hop_bows_by_Å": 0.8}}, "structure": {"cell": {"a": 6.108, "c": 12.145}, "sites": [["Cu", "4d", 0, 0.5, 0.25], ["In", "2a", 0, 0, 0], ["Ga", "2b", 0, 0, 0.5], ["Te", "8i", 0.2376, 0.2376, 0.3631]], "relaxed_in": "r²SCAN+rVV10", "starting_structure": "a calculated one from the Alexandria database"}, "ground_state": {"method": "r²SCAN+rVV10", "program": "dft", "energy_above_hull_meV_per_atom": 4, "magnetic_order": "none"}, "notes_on_the_results": {"notes": ["The search tries no hop longer than 6.3 Å, and the 1.04 eV hop is nearly that long, so it may have missed a lower path.", "In the potential, and before any correction for the cell's size, the limiting hop has a resting place on the way, 0.10 eV below the saddle.", "For comparison, r²SCAN+rVV10 by the DFT code puts the limiting saddle 1.04 eV above the same form of the vacancy, with the same correction for the cell's size, where HSE06 has 1.04. r²SCAN+rVV10's forces were already small for the vacancy and the saddle, which it left as the potential had relaxed them.", "On the vacancy as the potential had relaxed it, HSE06 found forces of 0.18 eV/Å (rms), and took 1 step, which moved atoms by up to 0.03 Å. On the saddle as the potential had relaxed it, HSE06 found forces of 0.17 eV/Å (rms), and took 1 step, which moved atoms by up to 0.05 Å.", "Of 3 candidate hops, the potential has a finished band for each. With no correction for the cell's size, it has the limiting hop's top at 1.13 eV. The lowest hop that this calculation left to the potential is one of 6.11 Å along a, with its top at 1.46 eV.", "In the supercell the potential has 1.13 eV for the saddle that limits its own easiest path, and on the same structures, with no atom moved, a second potential, PET-OMat, has 0.97 eV."]}, "run_times": {"this_property": ["HSE06 single point (8 atoms, 32 k-points): 21 s on 16 vCPUs (AMD EPYC).", "HSE06 single point, 8 runs (63 atoms, 4 k-points, charged cell): 76 s to 1.7 min each on 32 vCPUs (AMD EPYC), summing to 12 min.", "r²SCAN+rVV10 single point (8 atoms, 32 k-points): 7 s on 4 vCPUs (Intel Xeon).", "r²SCAN+rVV10 single point, 3 runs (63 atoms, 4 k-points, charged cell): 16 to 22 s each on 16 vCPUs (AMD EPYC), summing to 56 s.", "The learned potential PET-MAD, relaxations and nudged elastic bands for a vacancy's hops, then single points of the smaller cell in PET-OMat (63 atoms, at least 3 paths, minima and saddles relaxed again with 319 atoms): 8.3 min on 16 vCPUs (AMD EPYC).", "The learned potential PET-MAD, finite-difference Hessian to precondition DFT's steps, 3 runs (63 atoms): 36 to 57 s each on 4 vCPUs (AMD EPYC), summing to 2.2 min.", "Together these used 9.0 vCPU-hours."]}}